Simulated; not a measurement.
{"formula": "PdAuF4", "space_group": "C2/c", "property": "band gap", "method": {"name": "HSE06, without phonons or spin–orbit coupling", "program": "dft", "known_error": "In our tests HSE06 left no gap in two magnets that are measured to have one of about 1 eV or more."}, "notes": ["The calculation keeps the crystal's symmetry, so it could miss a gap that needs orbitals or charges to order, or atoms to pair.", "Spin–orbit coupling, which is left out, can open a gap in a partly filled 4d or 5d shell.", "The remaining notes are on the crystal's structure and ground state.", "Without a U, r²SCAN can turn an insulating oxide or halide with moments into a metal.", "r²SCAN can give a metal moments that are too large, or that the real one lacks, and can choose the wrong order."], "structure": {"cell": {"a": 7.008, "b": 12.857, "c": 5.419, "beta": 128.07}, "sites": [["Pd", "4e", 0, 0.3109, 0.25], ["Au", "4a", 0, 0, 0], ["F", "8f", 0.1842, 0.4237, 0.2124], ["F", "8f", 0.1992, 0.1993, 0.249]], "relaxed_in": "r²SCAN", "starting_structure": "a calculated one from the Alexandria database"}, "values": {"band_gap_eV": 0.0, "sizes_of_the_largest_moments_within_atomic_spheres_μB": {"Pd": 0.83, "F": 0.12}}, "ground_state": {"method": "r²SCAN", "program": "dft", "energy_above_hull_meV_per_atom": 95, "band_gap_eV": 0.0, "band_gap_with_spin_orbit_eV": 0.0, "magnetic_order": "antiferromagnetic"}, "run_times": {"this_property": ["HSE06 single point with band energies, 2 runs (24 atoms, 48 k-points, bands at 11 k-points, spin-polarised): 1.9 to 2.2 min each on 32 vCPUs (AMD EPYC).", "PBEsol+U single point, 4 runs (24 atoms, 8 k-points, spin-polarised): 15 to 22 s each on 4 vCPUs (AMD EPYC), summing to 70 s.", "PBEsol+U search for the lowest filling of the orbitals (24 atoms, 8 k-points, spin-polarised, light settings): 94 s on 4 vCPUs (AMD EPYC).", "PBEsol+U single point, 2 runs (24 atoms, 8 k-points, spin-polarised): 42 s each on 4 vCPUs (AMD EPYC).", "Together these used 2.5 vCPU-hours."]}}